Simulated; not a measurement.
{"formula": "SrTa2O6", "space_group": "Pnma", "property": "surface energy and band edges", "of": {"face": "(1 0 0)", "termination": "2 O, with Sr at 0.17 Å beneath it as cut"}, "method": {"name": "r²SCAN on a slab, with HSE06 for the band edges that are marked so", "program": "dft", "known_error": "In our tests on ten faces, ionisation energies were on average 0.4 eV off in HSE06 and 0.8 in r²SCAN, and up to 1.1 and 1.7 too low (MgO), and seven faces' affinities 0.3 and 0.4 eV off on average, and up to 0.9 and 1.2; the surface energy is untested."}, "notes": ["Those differ slightly, which adds to the error of any difference between the runs, and can by itself fail a check.", "The band edges are the crystal's own, and leave out the face's states in the gap.", "The cut breaks 14.0 Sr–O (2.54 to 2.61 Å) and 9.3 Ta–O (2.13 Å) bonds per nm², for the two new faces together.", "The slab is bare and stoichiometric. A learned potential (PET-OMat) chose its cut and starting positions, from which r²SCAN relaxed it, with its middle held. A reconstruction may have been missed.", "The values leave out spin–orbit coupling.", "The remaining notes are on the crystal's structure and ground state.", "In a wide-gap oxide of Ti, V, Nb, Ta, Mo or W, the gap in r²SCAN is typically 0 to 15% below the measured edge of absorption, by our tests."], "caution": "Some of these results are doubtful; see the notes after them.", "structure": {"cell": {"a": 11.044, "b": 7.638, "c": 5.625}, "sites": [["Sr", "4c", 0.0394, 0.25, 0.0378], ["Ta", "8d", 0.1426, 0.5043, 0.5354], ["O", "4c", 0.1461, 0.25, 0.4695], ["O", "4c", 0.3702, 0.25, 0.1384], ["O", "8d", 0.0242, 0.5337, 0.2819], ["O", "8d", 0.2134, 0.0489, 0.859]], "relaxed_in": "r²SCAN", "starting_structure": "a measured one from the Crystallography Open Database", "slab": {"atoms": 72, "thickness_A": 22.1, "surface_cell": {"a": 5.62, "b": 7.64, "gamma": 90.0}}}, "values": {"surface_energy_J_per_m2": 1.35, "ionisation_energy_eV": 6.92, "electron_affinity_eV": 3.09, "ionisation_energy_hse06_eV": 7.71, "electron_affinity_hse06_eV": 2.85, "gap_at_face_eV": 3.19, "filled_surface_states_above_valence_top_eV": 0.63, "tensile_surface_stress_averaged_over_directions_N_per_m": -1.2, "outer_atoms_move_out_from_slab_middle_A": {"O": 0.06}}, "ground_state": {"method": "r²SCAN", "program": "dft", "energy_above_hull_meV_per_atom": 0, "magnetic_order": "none"}, "notes_on_the_results": {"notes": ["The surface stress isn't converged with thickness: a thinner slab gives -1.5 N/m."]}, "run_times": {"this_property": ["The learned potential PET-OMat, first guess at the structure, which DFT may not use (36 atoms): 13 s on 4 vCPUs (AMD EPYC).", "The learned potential PET-OMat, screening and relaxations of candidate slabs, 4 runs: from 2.6 min (at most 128 atoms, 1 face) to 15 min (at most 128 atoms, 11 faces) on 16 vCPUs (AMD EPYC), summing to 36 min.", "r²SCAN relaxation in a fixed cell, 6 runs (cell with vacuum): from 12 s (36 atoms, 9 k-points, 6 steps) to 3.0 min (180 atoms, 6 k-points, 7 steps) on 16 vCPUs, summing to 7.7 min.", "r²SCAN single point, 8 runs (cell with vacuum): from 13 s (36 atoms, 12 k-points) to 1.7 min (180 atoms, 6 k-points) on 16 vCPUs, summing to 5.5 min.", "r²SCAN single point, 4 runs (36 atoms): from 13 s (36 k-points) to 18 s (32 k-points) on 4 vCPUs, summing to 65 s.", "r²SCAN single point with band energies, 3 runs (cell with vacuum): from 45 s (72 atoms, 12 k-points, bands at 22 k-points) to 3.9 min (180 atoms, 6 k-points, bands at 14 k-points) on 16 vCPUs, summing to 7.1 min.", "r²SCAN single point with band energies (36 atoms, 18 k-points, bands at 1 k-point): 11 s on 4 vCPUs (AMD EPYC).", "HSE06 single point (36 atoms, 18 k-points): 26 s on 16 vCPUs (AMD EPYC).", "HSE06 single point (108 atoms, 2 k-points, cell with vacuum): 63 min on 32 vCPUs (AMD EPYC).", "HSE06 single point, 2 runs (6 k-points, cell with vacuum): 3.7 min (36 atoms) and 29 min (72 atoms) on 16 vCPUs (AMD EPYC).", "Together these used 57 vCPU-hours.", "These runs were for 3 cuts of its faces together."]}}